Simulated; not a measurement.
{"series": "Ru (in place of Cu) paired with another guest in Cu", "what_changes": "the other guest", "about": "These values are gathered from the members' own records, and the series may have further members that aren't given here. A pair of members is compared in the methods that have both. The methods disagree on it if two put it in opposite orders, each by more than any stated margin, and it's otherwise too close to tell if one is within that margin. Signs are counted likewise. A percentage is null where the mean size is within the margin. Agreement between methods doesn't show that they're right.", "quantities": [{"quantity": "the greatest binding energy among the forms calculated, positive where the two attract, in eV", "methods_and_checks": ["Plane-wave PAW DFT in VASP 6.6.1, at 0 K and with no zero-point energy, in one periodic supercell of the ideal crystal. The learned potential PET-MAD proposed starts, and r²SCAN relaxed them. PBEsol and RPBE are single points on those structures, scaled to each one's own volume, and might themselves prefer others. All three share r²SCAN's corrections for a denser k-mesh and for elastic images. Against five measured pairs of substitutional metals in Cu and Ag, r²SCAN's mean error is 0.03 eV (29%), and it missed our mark on their differences, so close members may be out of order. It binds six measured pairs with interstitial guests in Nb and Ta 8 to 80% too weakly, which met our mark for two interstitials, and missed it for an interstitial with a substitutional guest. Compounds haven't been checked. In three tests in Al and Cu, a larger cell moved r²SCAN's values by 0.001 to 0.08 eV (2 to 60%)."], "members": [{"member": "Al (in place of Cu)", "note": "r²SCAN's are 2.52 Å apart.", "r²SCAN": 0.263, "PBEsol": 0.246, "RPBE": 0.291}, {"member": "B (between the sites)", "note": "r²SCAN's are 1.91 Å apart. Its own record lists doubts.", "r²SCAN": 0.862, "PBEsol": 0.821, "RPBE": 0.907}, {"member": "C (between the sites)", "note": "r²SCAN's are 1.84 Å apart. Its own record lists doubts.", "r²SCAN": 1.031, "PBEsol": 1.007, "RPBE": 1.059}, {"member": "Cl (in place of Cu)", "note": "r²SCAN's are 4.49 Å apart. Its own record lists doubts.", "r²SCAN": 0.078, "PBEsol": 0.076, "RPBE": 0.07}, {"member": "F (in place of Cu)", "note": "r²SCAN's are 4.34 Å apart.", "r²SCAN": 0.036, "PBEsol": 0.029, "RPBE": 0.024}, {"member": "H (between the sites)", "note": "r²SCAN's are 1.73 Å apart.", "r²SCAN": 0.311, "PBEsol": 0.294, "RPBE": 0.349}, {"member": "Mn (in place of Cu)", "note": "r²SCAN's are 2.50 Å apart.", "r²SCAN": 0.209, "PBEsol": 0.281, "RPBE": 0.246}, {"member": "N (between the sites)", "note": "r²SCAN's are 1.86 Å apart. Its own record lists doubts.", "r²SCAN": 0.615, "PBEsol": 0.64, "RPBE": 0.648}, {"member": "O (between the sites)", "note": "r²SCAN's are 2.00 Å apart.", "r²SCAN": 0.023, "PBEsol": 0.044, "RPBE": 0.031}, {"member": "P (in place of Cu)", "note": "r²SCAN's are 2.33 Å apart.", "r²SCAN": 0.374, "PBEsol": 0.374, "RPBE": 0.379}, {"member": "Ru (in place of Cu)", "note": "r²SCAN's are 2.42 Å apart. Its own record lists doubts.", "r²SCAN": 0.313, "PBEsol": 0.318, "RPBE": 0.298}, {"member": "S (in place of Cu)", "note": "r²SCAN's are 2.30 Å apart.", "r²SCAN": 0.193, "PBEsol": 0.217, "RPBE": 0.203}, {"member": "Ti (in place of Cu)", "note": "r²SCAN's are 2.34 Å apart. Its own record lists doubts.", "r²SCAN": 0.808, "PBEsol": 0.762, "RPBE": 0.806}], "agreement": {"margin": 0.02, "all methods": {"on_each_member's_sign": {"agree": 13, "disagree": 0}, "on_each_pair's_order": {"agree": 72, "disagree": 2, "too_close_to_tell": 4}}, "PBEsol against r²SCAN": {"on_each_member's_sign": {"agree": 13, "disagree": 0}, "on_each_pair's_order": {"agree": 73, "disagree": 1, "too_close_to_tell": 4}, "mean_difference": -0.000538, "mean_absolute_difference_as_percent_of_the_mean_size": 5.9, "mean_absolute_difference_in_changes_between_members_as_percent_of_their_mean_size": 9.5}, "RPBE against r²SCAN": {"on_each_member's_sign": {"agree": 13, "disagree": 0}, "on_each_pair's_order": {"agree": 74, "disagree": 0, "too_close_to_tell": 4}, "mean_difference": 0.015, "mean_absolute_difference_as_percent_of_the_mean_size": 5.3, "mean_absolute_difference_in_changes_between_members_as_percent_of_their_mean_size": 6.5}}}, {"quantity": "the binding energy of the closest form calculated (r²SCAN's lowest of any within 0.15 Å of the least distance), positive where the two attract, in eV", "methods_and_checks": ["Plane-wave PAW DFT in VASP 6.6.1, at 0 K and with no zero-point energy, in one periodic supercell of the ideal crystal. The learned potential PET-MAD proposed starts, and r²SCAN relaxed them. PBEsol and RPBE are single points on those structures, scaled to each one's own volume, and might themselves prefer others. All three share r²SCAN's corrections for a denser k-mesh and for elastic images. Against five measured pairs of substitutional metals in Cu and Ag, r²SCAN's mean error is 0.03 eV (29%), and it missed our mark on their differences, so close members may be out of order. It binds six measured pairs with interstitial guests in Nb and Ta 8 to 80% too weakly, which met our mark for two interstitials, and missed it for an interstitial with a substitutional guest. Compounds haven't been checked. In three tests in Al and Cu, a larger cell moved r²SCAN's values by 0.001 to 0.08 eV (2 to 60%)."], "members": [{"member": "Al (in place of Cu)", "note": "r²SCAN's are 2.52 Å apart.", "r²SCAN": 0.263, "PBEsol": 0.246, "RPBE": 0.291}, {"member": "B (between the sites)", "note": "r²SCAN's are 1.91 Å apart. Its own record lists doubts.", "r²SCAN": 0.862, "PBEsol": 0.821, "RPBE": 0.907}, {"member": "C (between the sites)", "note": "r²SCAN's are 1.84 Å apart. Its own record lists doubts.", "r²SCAN": 1.031, "PBEsol": 1.007, "RPBE": 1.059}, {"member": "Cl (in place of Cu)", "note": "r²SCAN's are 2.38 Å apart. Its own record lists doubts.", "r²SCAN": -0.004, "PBEsol": 0.021, "RPBE": -0.029}, {"member": "F (in place of Cu)", "note": "r²SCAN's are 2.26 Å apart.", "r²SCAN": -0.166, "PBEsol": -0.18, "RPBE": -0.21}, {"member": "H (between the sites)", "note": "r²SCAN's are 1.73 Å apart.", "r²SCAN": 0.311, "PBEsol": 0.294, "RPBE": 0.349}, {"member": "Mn (in place of Cu)", "note": "r²SCAN's are 2.50 Å apart.", "r²SCAN": 0.209, "PBEsol": 0.281, "RPBE": 0.246}, {"member": "N (between the sites)", "note": "r²SCAN's are 1.86 Å apart. Its own record lists doubts.", "r²SCAN": 0.615, "PBEsol": 0.64, "RPBE": 0.648}, {"member": "O (between the sites)", "note": "r²SCAN's are 2.00 Å apart.", "r²SCAN": 0.023, "PBEsol": 0.044, "RPBE": 0.031}, {"member": "P (in place of Cu)", "note": "r²SCAN's are 2.33 Å apart.", "r²SCAN": 0.374, "PBEsol": 0.374, "RPBE": 0.379}, {"member": "Ru (in place of Cu)", "note": "r²SCAN's are 2.42 Å apart. Its own record lists doubts.", "r²SCAN": 0.313, "PBEsol": 0.318, "RPBE": 0.298}, {"member": "S (in place of Cu)", "note": "r²SCAN's are 2.30 Å apart.", "r²SCAN": 0.193, "PBEsol": 0.217, "RPBE": 0.203}, {"member": "Ti (in place of Cu)", "note": "r²SCAN's are 2.34 Å apart. Its own record lists doubts.", "r²SCAN": 0.808, "PBEsol": 0.762, "RPBE": 0.806}], "agreement": {"margin": 0.02, "all methods": {"on_each_member's_sign": {"agree": 12, "disagree": 1}, "on_each_pair's_order": {"agree": 73, "disagree": 2, "too_close_to_tell": 3}}, "PBEsol against r²SCAN": {"on_each_member's_sign": {"agree": 12, "disagree": 0, "too_close_to_tell": 1}, "on_each_pair's_order": {"agree": 74, "disagree": 1, "too_close_to_tell": 3}, "mean_difference": 0.001, "mean_absolute_difference_as_percent_of_the_mean_size": 6.4, "mean_absolute_difference_in_changes_between_members_as_percent_of_their_mean_size": 8.9}, "RPBE against r²SCAN": {"on_each_member's_sign": {"agree": 12, "disagree": 0, "too_close_to_tell": 1}, "on_each_pair's_order": {"agree": 75, "disagree": 0, "too_close_to_tell": 3}, "mean_difference": 0.0112, "mean_absolute_difference_as_percent_of_the_mean_size": 6.1, "mean_absolute_difference_in_changes_between_members_as_percent_of_their_mean_size": 7.5}}}]}